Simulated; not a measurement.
{"formula": "K4PdO4", "space_group": "I4/m", "property": "band gap", "method": {"name": "HSE06, without phonons or spin–orbit coupling", "program": "dft", "known_error": "In our tests HSE06 and r²SCAN disagreed on which magnets are half-metals, as on Co₂MnSi and Co₂FeSi, and we have no test of one spin's gap against measurement."}, "notes": ["HSE06 exaggerates a metal's splitting of the spins, and can make a half-metal of one that really has no such gap, or no moments.", "The calculation keeps the crystal's symmetry, so it could miss a gap that needs orbitals or charges to order, or atoms to pair.", "Spin–orbit coupling, which is left out, can open a gap in a partly filled 4d or 5d shell.", "The remaining notes are on the crystal's structure and ground state.", "Without a U, r²SCAN can turn an insulating oxide or halide with moments into a metal.", "r²SCAN can give a metal moments that are too large, or that the real one lacks, and can choose the wrong order."], "caution": "The crystal's structure or ground state is in some doubt; see the notes after the results.", "structure": {"cell": {"a": 7.82, "c": 5.316}, "sites": [["K", "8h", 0.2043, 0.4081, 0], ["Pd", "2a", 0, 0, 0], ["O", "8h", 0.0763, 0.763, 0]], "relaxed_in": "r²SCAN", "starting_structure": "a calculated one, made by putting other elements into a structure from the Materials Project or the Crystallography Open Database and relaxing it with the learned potential PET-OMat"}, "values": {"band_gap_eV": 0.0, "gap_of_one_spin_eV": 4.73, "sizes_of_the_largest_moments_within_atomic_spheres_μB": {"Pd": 0.7, "O": 0.28}}, "ground_state": {"method": "r²SCAN", "program": "dft", "energy_above_hull_meV_per_atom": 42, "band_gap_eV": 0.0, "magnetic_order": "ferromagnetic"}, "notes_on_the_results": {"notes": ["It is a half-metal in HSE06: the majority spin has a gap of 4.73 eV, with the Fermi level about 1.4 eV above the gap's lower edge.", "In r²SCAN it is a half-metal too.", "The remaining notes are on the crystal's structure and ground state.", "The Pd ions lie on a symmetry axis and, by a rough count from the net moment, may have their d level partly filled. Uniform strains that split it led to no clearly lower state, but no run started from a Jahn–Teller distortion that alternates from ion to ion. So r²SCAN could have missed a gap that needs such a distortion, or an order of the orbitals or charges."]}, "run_times": {"this_property": ["HSE06 single point with band energies, 2 runs (9 atoms, 5×5×5 k-mesh, bands at 7 k-points, spin-polarised): 40 to 44 s each on 16 vCPUs (Intel Xeon).", "PBEsol+U single point, 2 runs (9 atoms, 3×3×3 k-mesh, spin-polarised): 6 to 7 s each on 4 vCPUs (Intel Xeon).", "PBEsol+U search for the lowest filling of the orbitals (9 atoms, 3×3×3 k-mesh, spin-polarised, light settings): 16 s on 4 vCPUs (Intel Xeon).", "Together these used 24 vCPU-minutes."]}}